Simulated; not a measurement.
{"formula": "La2GeS5", "space_group": "P2_1/c", "property": "Bader charges", "method": {"name": "r²SCAN, with Bader's analysis of the density", "program": "our DFT code", "known_error": "In our tests on over 100 crystals, our DFT code's and VASP's mean charges of an element differed by 0.01 e in the median, and by about 0.3 e at most, in perchlorates, where our DFT code's match a calculation with all the electrons."}, "notes": ["Sites are numbered by element in the order of the structure's list, and are given only where an element's atoms differ by 0.05 e or more.", "A Bader charge is not an oxidation state: in a salt it's usually smaller, and in an alloy it also counts how the atoms share the space.", "Our own script averages the atoms' charges, and gives any maximum of the density on a bond between two like atoms of a non-metal or metalloid to those atoms.", "The remaining notes are on the crystal's structure and ground state.", "The gap in r²SCAN is typically 20 to 30% too narrow, by our tests."], "caution": "The crystal's structure or ground state is in some doubt; see the notes after the results.", "structure": {"cell": {"a": 7.697, "b": 12.791, "c": 7.961, "beta": 101.33}, "sites": [["La", "4e", 0.1594, 0.1667, 0.1333], ["La", "4e", 0.2394, 0.5933, 0.0423], ["Ge", "4e", 0.338, 0.6166, 0.5921], ["S", "4e", 0.1297, 0.7054, 0.6966], ["S", "4e", 0.1365, 0.1206, 0.4979], ["S", "4e", 0.1713, 0.5272, 0.3823], ["S", "4e", 0.4198, 0.0068, 0.2827], ["S", "4e", 0.4641, 0.2319, 0.9511]], "relaxed_in": "r²SCAN", "starting_structure": "a measured one from the Crystallography Open Database"}, "values": {"mean_charges_e": {"La": 1.96, "Ge": 1.43, "S": -1.07}, "charges_of_unlike_sites_e": {"S1": -1.12, "S2": -1.19, "S3": -1.02, "S4": -1.04, "S5": -0.98}, "mean_basin_volumes_Å3": {"La": 20.9, "Ge": 12.6, "S": 27.5}}, "ground_state": {"method": "r²SCAN", "program": "our DFT code", "energy_above_hull_meV_per_atom": 0, "magnetic_order": "none"}, "notes_on_the_results": {"notes": ["The remaining notes are on the crystal's structure and ground state.", "Learned potentials relaxed some other structures of this formula and put them higher, and DFT didn't calculate them, so one may still be lower."]}, "run_times": {"this_property": ["Our DFT code, r²SCAN single point with Bader charges (32 atoms, 63 k-points): 28 s on 16 vCPUs (AMD EPYC)."]}}